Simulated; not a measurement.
{"fragment": "Si", "formula": "Si", "face": "hexagonal MoSi₂(10-11)", "about": "Part of a network of reactions for the thermal atomic layer deposition of MoSi2 on itself. The slab was cut from the crystal at rev-vdW-DF2's lattice (a = 4.612, c = 6.600 Å), and is 6.8 Å thick, with its lowest 45% of atoms held and Si outermost. In rev-vdW-DF2 it had the lowest surface energy, by only 0.7%, of 24 endings of 6 low-index faces that aren't polar, each in its smallest cell, at chemical potentials midway between those of the film's equilibria with its two neighbouring solids. In rev-vdW-DF2's tests of this slab with Cl, CO and an adatom, a finer k-mesh than the energies' moved an energy of adsorption by up to 0.02 eV (1.5%), a wider cell (where the site was the same) by 0.02 eV (1.3%), and more held layers by 0.03 eV (2.0%), where the percentages are of those energies' mean size. The solid MoSi2 of a cycle's reactions is the usual form, against which this one's static energy is +0.028 eV an atom in rev-vdW-DF2. The film is taken to be this form of the crystal, though it may grow in another, or be amorphous.", "method": "Plane-wave PAW DFT. rev-vdW-DF2 made the structures and vibrations, from starts that learned potentials proposed, and r²SCAN+rVV10, optB88-vdW and RPBE are single points on those structures. optB88-vdW is close kin to rev-vdW-DF2, so their agreement shows little, and RPBE has no dispersion, so it binds large fragments too weakly. A star marks what is adsorbed. Each fragment is alone in its cell on a clean face, where a film that grows is crowded and rough. Energies are electronic, with no zero-point energy unless they say so. The slab is Mo18Si42, with its lowest 27 atoms held, in a cell of 1.07 nm² by 20 Å, with a dipole correction. Its k-mesh is 2×2 shifted for structures and 3×3 for energies, which are extrapolated from a Gaussian smearing of 0.2 eV. Each energy had a search for lower electronic states. rev-vdW-DF2's also tested for a magnet, and the other methods have spin only where it found one. Free molecules and solids were relaxed in rev-vdW-DF2 too, in cells and meshes of their own, and each method has one cutoff for them and the slab. Atoms count as bonded within 1.22 times the sum of their covalent radii plus 0.1 Å, and hollows of different stacking aren't told apart. Wavenumbers are with the slab held still, so by the reduced mass the stretch of a bond to one of its atoms is too low, by up to about half where that atom is much the lighter.", "search": "The learned potential PET-MAD relaxed 32 starts, which were made by docking it at random sites. Another learned potential relaxed 48 more starts. DFT relaxed 2 of the proposed structures.", "known_errors": ["Against 9 binding energies of H, O and small molecules on Ru, Rh and Ir, derived from measurements, the mean absolute error was 0.33 eV (29% of the mean size) in rev-vdW-DF2, 0.49 (43%) in r²SCAN+rVV10, 0.33 (29%) in optB88-vdW and 0.29 (25%) in RPBE. In rev-vdW-DF2, all of them were too strong. RPBE's error is mostly that of NH₃ and two alkanes, which it binds too weakly or not at all. In rev-vdW-DF2, 7 differences between them of over 0.2 eV (0.61 on average) were 25% off, and 100% had the right sign. So rev-vdW-DF2 missed our pass mark (0.2 eV and 25%, with differences under 50% off and 85% right in sign). Trends between faces are barely tested. No measured case had a halogen, a precursor or a large ligand, or was on Mo or a compound.", "No measured case had B, Si, P, a bare cluster or a C–C scission, and the error in an energy of formation grows with each atom.", "A random 75 early fragments were searched again, about three times as hard and from another seed. In rev-vdW-DF2 that found a state over 0.1 eV lower (3% of a mean formation energy) in 6 of them, by at most 0.8 eV. The larger ones among them had had about 50 to 65 starts on PET-MAD, where later ones have 112."], "formation_energy_eV": {"reaction": "SiH4(g) → Si* + 2 H2(g)", "rev-vdW-DF2": -0.61, "r²SCAN+rVV10": -0.62, "optB88-vdW": -0.45, "RPBE": -0.4, "range": "0.22 eV, 42% of their mean size (0.17 eV without RPBE)", "signs": "agree"}, "in_rev-vdW-DF2": {"bonded": "Si to 1 Mo and 4 Si", "bonds_to_the_slab_Å": {"Si1–Si(s)": [2.4, 2.49, 2.51, 2.59], "Si1–Mo(s)": [2.88]}, "bader_charge_e": -0.01, "work_function_eV": {"clean": 5.07, "with_it": 5.06}, "d_band_centre_of_the_bonded_atoms_when_clean_eV": -0.28, "largest_move_of_a_slab_atom_Å": 0.2, "wavenumbers_cm-1": "182 236 283", "poses_and_their_eV_above_it_on_the_structures_mesh": [["Si to 1 Mo and 4 Si", 0.0], ["Si to 2 Mo and 3 Si", 0.29]], "structure_Å": "Si1 0.00 0.00 0.83; Mo(s) 0.20 1.29 -1.75; Si(s) 1.11 -1.10 -1.11; Si(s) -1.96 0.07 -0.56; Si(s) -0.79 -2.34 0.02; Si(s) 2.11 1.13 0.08"}, "run_times": ["a search for a fragment's poses with the learned potential PET-MAD (61 atoms): 48 s on 16 vCPUs (Intel Xeon).", "relaxations with a learned potential, and not DFT (61 atoms): 5 s on one shared H100.", "rev-vdW-DF2 relaxation of a slab, 3 runs (60 to 61 atoms): 35 to 45 s each on 16 vCPUs (Intel Xeon).", "rev-vdW-DF2 single point on a slab, with a search for lower electronic states, 3 runs (60 to 61 atoms): 14 to 332 s each on 16 vCPUs (AMD EPYC, Intel Xeon).", "r²SCAN+rVV10 single point on a slab, with a search for lower electronic states, 2 runs (60 to 61 atoms): 54 to 76 s each on 16 vCPUs (AMD EPYC, Intel Xeon).", "optB88-vdW single point on a slab, with a search for lower electronic states, 2 runs (60 to 61 atoms): 22 to 62 s each on 16 vCPUs (AMD EPYC, Intel Xeon).", "RPBE single point on a slab, with a search for lower electronic states, 2 runs (60 to 61 atoms): 12 to 15 s each on 16 vCPUs (AMD EPYC).", "rev-vdW-DF2 force constants of an adsorbate by finite differences in the DFT code (61 atoms): 60 s on 16 vCPUs (AMD EPYC)."]}